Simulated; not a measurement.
{"formula": "Cs3Re3S4I4", "space_group": "Fm-3m", "property": "effective masses", "method": {"name": "r²SCAN+rVV10 without spin–orbit coupling or phonons, as the bare bands' conductivity masses, averaged over each edge's carriers at 300 K", "program": "The DFT code and BoltzTraP2 26.3.1", "known_error": "We have no test on bands as narrow as its holes', whose masses depend strongly on the functional, and whose real carriers often hop as small polarons, while in our tests the electrons' masses of 12 semiconductors were 8% off HSE06's."}, "notes": ["The distance to the next band is the least at one k-point, among the states within 0.1 eV of the edge.", "A density-of-states mass gives the effective density of states at 300 K, and can lie under the conductivity mass where a band isn't parabolic.", "Spin–orbit coupling on its heavy atoms can change the masses markedly.", "Spin–orbit coupling splits a degenerate valence top, and in our tests on nine cubic crystals made the holes' density-of-states mass 1.8 times lighter.", "The remaining notes are on the crystal's structure and ground state.", "The gap in r²SCAN+rVV10 is typically 20 to 30% too narrow, by our tests.", "With spin–orbit coupling a gap in r²SCAN+rVV10 is usually too narrow, so it needn't be nearer the real one than the gap without."], "caution": "The crystal's structure or ground state is in some doubt; see the notes after the results.", "structure": {"cell": {"a": 15.795}, "sites": [["Cs", "24d", 0, 0.25, 0.25], ["Re", "24e", 0.1159, 0, 0], ["S", "32f", 0.1076, 0.1076, 0.1076], ["I", "8c", 0.25, 0.25, 0.25], ["I", "24e", 0.2928, 0, 0]], "relaxed_in": "r²SCAN+rVV10", "starting_structure": "a measured one from the Crystallography Open Database"}, "values": {"electron_mass_mₑ": 2.5, "electron_density_of_states_mass_mₑ": 4.5, "effective_density_of_conduction_states_at_300_K_per_cm3": 2.4e+20, "conduction_bottom_at": "L", "distance_to_the_next_conduction_band_eV": 0.0, "hole_mass_mₑ": 14, "hole_density_of_states_mass_mₑ": 12, "effective_density_of_valence_states_at_300_K_per_cm3": 1e+21, "valence_top_at": "Γ", "distance_to_the_next_valence_band_eV": 0.0}, "ground_state": {"method": "r²SCAN+rVV10", "program": "dft", "energy_above_hull_meV_per_atom": 0, "magnetic_order": "none"}, "notes_on_the_results": {"notes": ["Three bands meet at the valence top, to within 5 meV.", "The remaining notes are on the crystal's structure and ground state.", "The ground state's band edges weren't searched for again with spin–orbit coupling, so its gap with that may be too wide."]}, "run_times": {"this_property": ["r²SCAN+rVV10 single point with band energies, 6 runs (28 atoms, 2×2×2 k-mesh): from 12 s (bands at 8 k-points) to 6.8 min (bands at 320 k-points) on 16 vCPUs, summing to 11 min.", "BoltzTraP2, band interpolation and Boltzmann transport (28 atoms, 23 bands, 153 irreducible k-points): 7 s on 4 vCPUs (AMD EPYC).", "Together these used 3.0 vCPU-hours."]}}